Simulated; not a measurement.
{"formula": "LaRh6Ge3As", "space_group": "P-6m2", "property": "optical response and colour of a metal", "method": {"name": "r²SCAN", "program": "dft", "known_error": "In our tests on 21 metals, its reflectance near 633 nm missed the measured one by 4 percentage points in the median, but by 19 to 28 in copper, TiN and AuAl₂, and in an earlier test by 38 in VN."}, "notes": ["The spectrum is that of independent particles, without local fields or spin–orbit coupling. The free electrons' damping isn't calculated, but taken as 0.1 eV. The transitions between bands are smeared by 0.1 eV, and their lifetimes, which would smooth peaks and dips, are left out.", "A reflectance is a flat surface's at normal incidence, and the colour is that of its mirror reflection in daylight. They and ε are means over polarisations. The film is free-standing and has that mean ε, and the sunlight is AM1.5G. The sphere is far smaller than the wavelength, and a value for a range is a mean over photon energy.", "r²SCAN misplaces the f levels of La, so the transitions from or to them are unreliable.", "The lowest plasmon is taken as the first energy at which ε₁ rises through zero with an ε₂ under 2, or under 5 if that zero is sharp. The strongest peak of energy loss can lie far higher. Over 8 eV ε₁ often grazes zero, so the plasmon can be many eV wide, and another zero could have counted. Its energy hasn't been tested against measurement."], "values": {"unscreened_plasma_energy_of_free_electrons_eV": 3.27, "least_unscreened_plasma_energy_over_polarisations_eV": 3.02, "polarisation_of_plasmon_and_onset": "along c", "lowest_plasmon_eV": 16.89, "interband_onset_eV": null, "reflectance_percent": {"450 nm": 52, "550 nm": 50, "633 nm": 54, "650 nm": 54}, "permittivity_at_633_nm": {"ε1": 3.9, "ε2": 23}, "interband_ε2": {"0.5 eV": 36, "0.75 eV": 36, "1 eV": 27, "1.25 eV": 19, "1.5 eV": 26, "2 eV": 22, "3 eV": 15, "5 eV": 9.7}, "colour_CIELAB": {"L*": 77, "a*": 1, "b*": 0, "C*": 1}, "sunlight_absorbed_by_an_opaque_piece_percent": 47, "daylight_through_a_10_nm_film_percent": 22, "width_of_hyperbolic_range_eV": 0.0, "absorption_of_a_small_sphere_in_water_um2_per_um3": {"400 to 700 nm": 13, "700 to 1350 nm": 4.3}, "mean_interband_ε2_from_800_to_2500_nm": 28}, "structure": {"cell": {"a": 7.175, "c": 3.894}, "sites": [["La", "1a", 0, 0, 0], ["Rh", "3j", 0.5319, 0.4681, 0], ["Rh", "3k", 0.2014, 0.7986, 0.5], ["Ge", "3k", 0.8012, 0.1988, 0.5], ["As", "1c", "1/3", "2/3", 0]], "relaxed_in": "r²SCAN", "starting_structure": "a calculated one from the Open Quantum Materials Database"}, "ground_state": {"method": "r²SCAN", "program": "dft", "energy_above_hull_meV_per_atom": 8, "magnetic_order": "none"}, "notes_on_the_results": {"notes": ["The free electrons' plasma energy is 3.27 eV (3.0 across c and 3.7 along c). The plasmon is given for light polarised along c, where the crystal conducts best. That polarisation's ε₁ first rises through zero at 0.84 eV, but with an ε₂ of 22 that is too damped to count as a plasmon. The lowest zero that is sharp, or has little loss, is the plasmon at 16.89 eV.", "Up to 8 eV, the mean ε₂ of the transitions between bands has local peaks of 38 at 0.6 eV and 28 at 1.7 eV. For light polarised along c, the ε₂ of the transitions between bands is already over 1 at 0.3 eV, the lowest energy that is looked at, so no onset is given. A clear window, in which it stays under 1 just above the plasmon, is looked for only where the plasmon lies under 5 eV.", "The absorption of a small sphere of it in water has no strong, clear peak between 0.5 and 5 eV, but rises to 48 μm² per μm³ by 5 eV. The sphere's plasmon needs ε₁ near −3.5 and a small ε₂.", "From 3.88 eV to 5.62 eV, ε₁ is negative for one polarisation and positive for another, and that is the widest of several such stretches. But to count as hyperbolic it has to be larger in size than ε₂ in both, and no such range is 0.05 eV wide. Within that stretch it comes nearest at 4.71 eV, where ε is 1.8 + 9.9i across c and −2.0 + 11i along c."]}, "run_times": {"this_property": ["r²SCAN single point with independent-particle optics (11 atoms, 396 k-points, 183 bands, k·p interpolation between the k-points): 2.4 min on 4 vCPUs (AMD EPYC)."]}}